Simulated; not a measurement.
{"material": "amorphous SiO₂/largely crystalline HfO₂ with an oxide layer of 75% Ti and 25% Eu", "family": "dipole layers between amorphous silica and largely crystalline hafnia", "design": {"dopant": "Eu", "codopant": "Ti", "share": 75}, "added_cations_1e14_per_cm2": {"Eu": 1.81, "Ti": 5.44}, "method": "Learned potentials made this structure. NEP89 quenched the two films, and PET-MAD relaxed them, and then, with every mass set to 25 u, melted the middle of the stack at 5000 K, held it at 3200 K for 4.5 ps, cooled it to 1400 K in 9 ps and then to 100 K, and relaxed it. r²SCAN in VASP at 420 eV (PAW, Γ point, dipole correction) then relaxed it for up to 12 steps, towards 0.12 eV/Å. Atoms tagged 0 stayed where the potentials put them, and those tagged 2 moved as one body. A threshold shift is the vacuum step of a blank, which is the same stack with a layer of HfO₂, less this stack's. The learned potential is poor for open 4f shells, so it melted Y in place of Eu, and only the DFT relaxation tells the two apart. There Eu is trivalent, with its 4f electrons held in the core, so their levels are left out of the gap. Our DFT code has no PAW file of Eu, Gd or Yb with 4f in the core, so VASP calculated these cells. The undoped ones are our DFT code's.", "check_against_measurements": "This method missed its check: for six elements, differences between mean shifts were 0.32 V off, where 0.25 was allowed and predicting no change gives 0.44. That supports a large change's direction, and not its size. The other quantities are unchecked. No measured shift was compared for Eu. Measured with Ti alone, in other stacks: about +0.25 V for 1 nm of its oxide (Maeng et al., Applied Physics Letters 96, 082905, 2010).", "limits": "There is no silicon channel, gate metal or fixed charge, and the layer was put at the interface by hand. The potentials have no explicit long-range electrostatics. PET-MAD's energies favour large dipoles more than r²SCAN's do, so it probably exaggerates differences between layers. The slab's free faces can set its gap. The melt's height is fixed by an assumed volume for each oxide, which the added thickness mostly repeats.", "note": "This is one small glass. Its step scatters from glass to glass by 0.6 to 1.2 V, depending on the layer, so only the mean of many is a prediction. A state's shares are of its weight inside VASP's PAW spheres, and another division would give other shares.", "zero_of_the_shifts": "The blank only adds HfO₂ to HfO₂, which should shift nothing, yet its vacuum step lies 0.26 ± 0.05 V from that of the stack with no layer, for an unknown cause. So the zero of these shifts is unsure by about that much, and those from the blank were mostly more negative than the measured ones. This layer's mean shift is negative from the blank and positive from the stack with no layer, so the calculation doesn't show which way it moves a threshold.", "threshold_shift_of_all_cells_V": {"mean": -0.197, "standard_error": 0.057, "cells": 125, "mean_from_the_stack_with_no_layer": 0.061}, "r2SCAN": {"vacuum_step_hafnia_less_silica_eV": -2.03, "slab_gap_eV": 3.035, "highest_filled_state_shares": {"O": 0.97, "Si": 0.02, "Hf": 0.0, "Ti": 0.0, "Eu": 0.01}, "lowest_empty_state_shares": {"O": 0.07, "Si": 0.0, "Hf": 0.03, "Ti": 0.89, "Eu": 0.0}, "threshold_shift_V": 0.74, "largest_force_left_eV_per_angstrom": 0.091, "dopants": {"Eu": {"effective_coordination_number": 5.02, "oxygen_bond_angstrom": 2.302, "share_of_its_oxygens_on_Si": 0.67, "share_of_its_oxygens_on_Hf": 0.33}, "Ti": {"effective_coordination_number": 4.12, "oxygen_bond_angstrom": 1.859, "share_of_its_oxygens_on_Si": 0.36, "share_of_its_oxygens_on_Hf": 0.59}}, "Si_O_Si_bridges": 41, "oxygens_on_one_Si": 14, "O_O_bonds": 0}, "structure_from_the_learned_potentials": {"cell_angstrom": [10.5, 10.5, 29.0], "elements": "O Si O Si O O O Si Si Si Si O O O O O O O Si O O O O O O O O Si Si O O O Si Si Si Si O O O O O Si O Si Si O O Si O O O Si Si Si O O Si O O O O O O O O O O Si Si O O Si O O O Hf Hf O O O O Hf Hf O O Hf O O O Hf Hf O Hf O O O O O O Hf Hf Hf O Hf Hf O O O O O O O O O Hf Hf Hf O O O O Hf Hf O O O Hf O O Hf O Hf Hf O Hf O O O O Hf O O O O O O O Ti Eu O O O Eu O Ti O O O O Ti O Ti Ti O O Ti O", "tags": "00011100100010000111001100100010110000110000111000011111110011111011111012211122112222122111112111222211121111111112222122222211112121212212222211111111111111111111111", "positions_angstrom": [[5.39, 8.342, 5.798], [2.246, 3.444, 5.882], [2.34, 6.485, 7.866], [3.84, 8.275, 13.944], [9.088, 5.718, 10.425], [2.194, 5.5, 17.305], [1.194, 2.421, 5.165], [0.856, 8.887, 6.381], [8.96, 4.336, 9.598], [4.861, 2.137, 6.497], [2.404, 6.354, 6.237], [0.125, 1.775, 7.49], [9.977, 9.729, 10.101], [1.341, 10.381, 5.943], [5.27, 7.155, 8.114], [6.27, 3.005, 6.509], [5.158, 4.375, 8.357], [3.135, 3.668, 10.006], [0.11, 0.636, 10.796], [3.913, 5.971, 10.805], [3.773, 2.955, 5.59], [7.704, 4.504, 8.393], [10.444, 2.967, 12.939], [2.891, 4.491, 12.71], [3.962, 6.274, 5.869], [1.108, 8.76, 7.978], [2.581, 8.041, 9.992], [6.443, 4.4, 7.362], [5.823, 9.786, 6.412], [7.312, 9.922, 5.823], [7.426, 10.217, 10.361], [1.628, 7.661, 5.642], [9.662, 5.968, 14.421], [5.237, 1.856, 11.955], [0.986, 2.712, 8.47], [5.941, 8.342, 8.97], [6.418, 5.698, 6.37], [5.719, 9.681, 8.041], [2.688, 9.413, 14.262], [3.141, 4.059, 15.561], [4.353, 1.982, 8.048], [0.433, 1.247, 5.986], [5.031, 0.62, 5.939], [8.786, 10.09, 6.376], [8.98, 3.607, 12.573], [5.208, 8.315, 10.39], [3.629, 8.047, 12.368], [1.553, 7.498, 8.88], [9.752, 8.802, 6.113], [9.444, 0.815, 5.524], [1.853, 4.984, 5.547], [2.796, 4.831, 11.117], [0.013, 6.352, 10.869], [3.848, 7.586, 10.872], [9.184, 1.212, 11.422], [9.108, 5.175, 13.117], [7.901, 0.281, 11.798], [10.003, 0.192, 14.86], [0.121, 3.906, 9.117], [8.699, 10.322, 7.991], [7.601, 8.163, 9.059], [5.238, 2.301, 10.398], [0.873, 0.24, 12.169], [0.172, 7.052, 9.43], [0.991, 1.614, 9.793], [2.088, 3.343, 7.481], [1.274, 5.313, 10.955], [8.504, 9.522, 9.368], [4.475, 3.125, 9.212], [8.522, 3.507, 10.978], [6.588, 1.043, 12.338], [5.295, 6.881, 6.512], [6.357, 1.162, 19.047], [7.819, 0.61, 23.831], [7.49, 9.36, 22.018], [5.318, 5.8, 19.587], [5.504, 0.79, 17.201], [4.562, 2.617, 17.534], [10.259, 0.615, 23.78], [4.962, 9.366, 21.822], [7.375, 0.213, 16.313], [0.458, 4.494, 16.711], [1.128, 4.11, 22.307], [2.568, 4.108, 23.833], [5.009, 7.614, 23.78], [8.964, 5.86, 23.407], [10.219, 2.625, 15.765], [7.818, 4.11, 23.835], [2.241, 2.36, 22.019], [0.129, 2.518, 19.615], [7.483, 8.235, 18.395], [7.311, 7.506, 16.535], [7.163, 5.399, 16.643], [6.201, 4.692, 15.061], [2.569, 0.609, 23.833], [0.775, 5.515, 14.739], [3.607, 4.655, 19.289], [0.708, 0.571, 20.152], [7.491, 2.361, 22.02], [3.713, 5.859, 23.408], [3.714, 9.358, 23.406], [6.378, 4.111, 22.308], [1.074, 3.163, 18.004], [9.336, 5.869, 19.894], [0.023, 9.191, 19.514], [2.241, 9.36, 22.018], [6.239, 4.147, 20.211], [8.972, 3.868, 19.94], [2.146, 1.622, 14.569], [3.726, 0.03, 16.431], [5.322, 3.25, 12.813], [1.023, 4.354, 20.262], [5.308, 1.589, 15.124], [5.223, 5.459, 17.535], [7.36, 2.846, 19.101], [1.127, 0.61, 22.307], [8.964, 2.36, 23.408], [10.259, 4.115, 23.777], [10.213, 2.367, 21.823], [7.5, 6.067, 18.716], [7.819, 7.61, 23.832], [1.128, 7.61, 22.305], [8.964, 9.36, 23.407], [2.568, 7.608, 23.831], [10.212, 9.369, 21.821], [10.212, 5.869, 21.821], [4.474, 9.009, 19.761], [8.35, 9.659, 12.886], [9.081, 1.754, 18.56], [1.977, 5.911, 19.245], [2.241, 5.858, 22.018], [9.371, 0.777, 16.781], [6.378, 7.61, 22.307], [7.363, 3.504, 17.294], [6.378, 0.609, 22.306], [6.144, 7.698, 20.147], [7.491, 5.859, 22.021], [10.26, 7.615, 23.778], [0.876, 7.406, 20.228], [3.714, 2.359, 23.409], [4.963, 2.366, 21.824], [5.008, 4.114, 23.78], [5.009, 0.611, 23.779], [4.962, 5.868, 21.823], [4.053, 0.977, 12.644], [5.283, 8.869, 14.344], [10.412, 5.752, 18.259], [2.655, 5.232, 14.342], [7.393, 8.978, 14.791], [8.891, 7.887, 19.875], [0.134, 7.33, 12.103], [5.702, 9.276, 18.186], [0.171, 9.048, 13.303], [0.78, 0.606, 17.387], [2.345, 10.329, 17.694], [7.946, 2.914, 13.631], [1.596, 8.792, 18.247], [9.099, 5.272, 15.832], [3.635, 7.233, 19.565], [0.36, 1.77, 14.255], [3.483, 6.82, 14.604], [6.25, 3.064, 14.318], [3.82, 4.209, 17.393], [9.125, 9.508, 18.002], [3.486, 0.098, 19.119], [3.612, 0.628, 14.421], [9.324, 7.542, 14.49]]}, "structure_after_r2SCAN": {"cell_angstrom": [10.5, 10.5, 29.0], "elements": "O Si O Si O O O Si Si Si Si O O O O O O O Si O O O O O O O O Si Si O O O Si Si Si Si O O O O O Si O Si Si O O Si O O O Si Si Si O O Si O O O O O O O O O O Si Si O O Si O O O Hf Hf O O O O Hf Hf O O Hf O O O Hf Hf O Hf O O O O O O Hf Hf Hf O Hf Hf O O O O O O O O O Hf Hf Hf O O O O Hf Hf O O O Hf O O Hf O Hf Hf O Hf O O O O Hf O O O O O O O Ti Eu O O O Eu O Ti O O O O Ti O Ti Ti O O Ti O", "tags": "00011100100010000111001100100010110000110000111000011111110011111011111012211122112222122111112111222211121111111112222122222211112121212212222211111111111111111111111", "positions_angstrom": [[5.39, 8.342, 5.798], [2.246, 3.444, 5.882], [2.34, 6.485, 7.866], [3.822, 8.349, 13.906], [9.132, 5.7, 10.415], [2.259, 5.649, 17.118], [1.194, 2.421, 5.165], [0.856, 8.887, 6.381], [8.956, 4.334, 9.572], [4.861, 2.137, 6.497], [2.404, 6.354, 6.237], [0.125, 1.775, 7.49], [9.998, 9.741, 10.107], [1.341, 10.381, 5.943], [5.27, 7.155, 8.114], [6.27, 3.005, 6.509], [5.158, 4.375, 8.357], [3.205, 3.625, 10.044], [0.142, 0.669, 10.757], [3.957, 5.987, 10.74], [3.773, 2.955, 5.59], [7.704, 4.504, 8.393], [10.499, 3.061, 12.801], [2.964, 4.565, 12.686], [3.962, 6.274, 5.869], [1.108, 8.76, 7.978], [2.594, 8.064, 9.972], [6.443, 4.4, 7.362], [5.823, 9.786, 6.412], [7.312, 9.922, 5.823], [7.438, 10.264, 10.319], [1.628, 7.661, 5.642], [9.698, 6.046, 14.306], [5.33, 1.882, 11.896], [0.986, 2.712, 8.47], [5.941, 8.342, 8.97], [6.418, 5.698, 6.37], [5.719, 9.681, 8.041], [2.639, 9.451, 14.216], [3.137, 4.084, 15.467], [4.353, 1.982, 8.048], [0.433, 1.247, 5.986], [5.031, 0.62, 5.939], [8.786, 10.09, 6.376], [8.996, 3.65, 12.508], [5.22, 8.336, 10.398], [3.579, 8.012, 12.352], [1.553, 7.498, 8.88], [9.752, 8.802, 6.113], [9.444, 0.815, 5.524], [1.853, 4.984, 5.547], [2.858, 4.84, 11.082], [0.058, 6.316, 10.868], [3.857, 7.596, 10.845], [9.22, 1.277, 11.335], [9.1, 5.212, 13.053], [7.962, 0.327, 11.733], [10.039, 0.285, 14.75], [0.121, 3.906, 9.117], [8.699, 10.322, 7.991], [7.605, 8.167, 9.077], [5.372, 2.303, 10.338], [0.908, 0.354, 12.149], [0.174, 7.099, 9.47], [1.048, 1.621, 9.768], [2.088, 3.343, 7.481], [1.34, 5.303, 10.876], [8.518, 9.523, 9.363], [4.522, 3.11, 9.207], [8.465, 3.523, 10.942], [6.659, 1.056, 12.337], [5.295, 6.881, 6.512], [6.416, 1.258, 18.984], [7.9, 0.782, 23.587], [7.572, 9.532, 21.774], [5.371, 5.943, 19.381], [5.565, 0.919, 17.088], [4.583, 2.691, 17.452], [10.34, 0.787, 23.536], [5.043, 9.539, 21.578], [7.423, 0.428, 16.175], [0.53, 4.605, 16.548], [1.209, 4.282, 22.063], [2.649, 4.281, 23.589], [5.09, 7.787, 23.536], [9.045, 6.032, 23.163], [10.294, 2.716, 15.616], [7.9, 4.282, 23.591], [2.322, 2.532, 21.775], [0.211, 2.662, 19.409], [7.565, 8.337, 18.207], [7.314, 7.583, 16.379], [7.199, 5.483, 16.484], [6.258, 4.836, 14.883], [2.65, 0.781, 23.589], [0.82, 5.616, 14.617], [3.64, 4.836, 19.157], [0.776, 0.718, 19.939], [7.572, 2.534, 21.776], [3.794, 6.032, 23.164], [3.795, 9.531, 23.162], [6.459, 4.284, 22.064], [1.192, 3.294, 17.827], [9.394, 5.965, 19.68], [0.076, 9.339, 19.283], [2.322, 9.532, 21.774], [6.316, 4.306, 19.99], [9.035, 3.996, 19.734], [2.214, 1.655, 14.478], [3.846, 0.087, 16.281], [5.409, 3.299, 12.716], [1.064, 4.542, 20.037], [5.33, 1.688, 15.024], [5.271, 5.511, 17.369], [7.426, 2.944, 18.957], [1.208, 0.782, 22.063], [9.046, 2.533, 23.164], [10.34, 4.288, 23.533], [10.294, 2.54, 21.579], [7.573, 6.182, 18.527], [7.9, 7.782, 23.588], [1.21, 7.783, 22.061], [9.045, 9.532, 23.163], [2.649, 7.781, 23.587], [10.294, 9.542, 21.577], [10.293, 6.041, 21.577], [4.584, 9.161, 19.542], [8.458, 9.694, 12.774], [9.153, 1.901, 18.392], [2.04, 6.115, 19.031], [2.322, 6.031, 21.774], [9.417, 0.937, 16.607], [6.459, 7.782, 22.063], [7.341, 3.574, 17.141], [6.459, 0.782, 22.062], [6.237, 7.838, 19.927], [7.572, 6.032, 21.777], [10.341, 7.788, 23.534], [0.995, 7.611, 20.018], [3.795, 2.532, 23.165], [5.044, 2.538, 21.58], [5.09, 4.286, 23.536], [5.09, 0.784, 23.535], [5.043, 6.041, 21.579], [4.115, 1.025, 12.55], [5.218, 9.095, 14.219], [10.484, 5.881, 18.063], [2.718, 5.341, 14.294], [7.406, 9.132, 14.66], [9.002, 7.995, 19.646], [0.209, 7.232, 12.148], [5.815, 9.425, 17.983], [0.325, 9.057, 13.281], [0.82, 0.72, 17.246], [2.372, 10.377, 17.452], [8.019, 2.923, 13.598], [1.572, 8.843, 17.951], [9.145, 5.333, 15.725], [3.732, 7.41, 19.303], [0.438, 1.826, 14.087], [3.571, 6.92, 14.649], [6.312, 3.151, 14.25], [3.825, 4.287, 17.29], [9.152, 9.649, 17.804], [3.503, 0.155, 18.898], [3.705, 0.667, 14.331], [9.34, 7.608, 14.421]]}, "run_times": ["melt and quench of 2 cells with the learned potential PET-MAD, 64 runs (167 atoms): 2,162 to 5,588 s each on 4 vCPUs (AMD EPYC, Intel Xeon).", "r²SCAN relaxation in VASP, 128 runs (167 atoms): 905 to 18,581 s each on 16 vCPUs (AMD EPYC, Intel Xeon).", "HSE06 single point in VASP, 4 runs (167 atoms): 1,545 to 2,309 s each on 16 vCPUs (AMD EPYC)."]}